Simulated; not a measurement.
{"formula": "Sm2Fe15Al2", "space_group": "R-3m", "property": "plasma frequency and Fermi velocity", "method": {"name": "r²SCAN", "program": "Our DFT code and BoltzTraP2 26.3.1", "known_error": "In our tests on 28 metals, its plasma frequencies missed the measured ones by 13% in the median and were mostly too high, most of all in the magnets Fe and FeSn, at 1.7 and 2.6 times the measured."}, "notes": ["BoltzTraP2 interpolated the bands from 1794 irreducible k-points. The sums over the Fermi surface are at 300 K, without spin–orbit coupling. The plasma frequency is Drude's, unscreened. All electrons are taken to have one mean free path λ, which isn't calculated. Correlations that make electrons heavier are left out.", "These are the figures of the magnetic order that is given, and can change much with that order.", "The remaining notes are on the crystal's structure and ground state.", "Sm is calculated as trivalent, with its 4f electrons held in the core, so their moment and levels are left out. Its PAW file is pslibrary's, regenerated with an added f projector that was set by agreement with VASP.", "r²SCAN puts the magnetic metals Cr, Fe and Co too low in energy beside many of their compounds, so one that has been made can seem unstable, most of all where that element is among its competing phases.", "r²SCAN can give a metal moments that are too large, or that the real one lacks, and can choose the wrong order."], "values": {"plasma_frequency_eV": 3.0, "rms_fermi_velocity_1e5_m_per_s": 2.68, "resistivity_times_mean_free_path_1e-16_ohm_m2": 19.5, "lowest_plasma_frequency_eV": 2.82, "highest_plasma_frequency_eV": 3.32, "resistivity_times_mean_free_path_along_best_axis_1e-16_ohm_m2": 17.7, "resistivity_times_mean_free_path_along_worst_axis_1e-16_ohm_m2": 20.5, "spin_polarisation_of_current_percent": 64}, "structure": {"cell": {"a": 8.627, "c": 12.576}, "sites": [["Sm", "6c", 0, 0, 0.3472], ["Fe", "9d", 0.5, 0, 0.5], ["Fe", "18f", 0.2922, 0, 0], ["Fe", "18h", 0.1662, 0.8338, 0.1762], ["Al", "6c", 0, 0, 0.1028]], "relaxed_in": "r²SCAN", "starting_structure": "a calculated one from the Materials Project"}, "ground_state": {"method": "r²SCAN", "program": "our DFT code", "energy_above_hull_meV_per_atom": 82, "magnetic_order_without_4f_moments": "ferromagnetic"}, "notes_on_the_results": {"notes": ["The plasma frequency is 2.82 eV in the ab plane and 3.32 along c, with a root mean square of 3.00.", "The resistivity times λ is 20.5 × 10⁻¹⁶ Ω m² in the ab plane and 17.7 along c, with a harmonic mean of 19.5.", "The mean plasma frequency is 2.71 eV for the majority spin and 1.28 eV for the minority spin, which add in squares. In these sums the two spins have 0.17 and 0.51 states per eV and atom, with root-mean-square velocities of 4.89 and 1.32 × 10⁵ m/s. With one relaxation time, the current's spin polarisation is 64%, in favour of the majority spin."]}, "run_times": {"this_property": ["Our DFT code, r²SCAN single point with band energies, 23 runs (19 atoms, 400 k-points, spin-polarised): from 38 s (bands at 98 k-points) to 91 s (bands at 221 k-points) on 16 vCPUs (AMD EPYC), summing to 24 min.", "BoltzTraP2, band interpolation and Boltzmann transport, 5 runs (19 atoms): from 7 s (18 bands, 44 irreducible k-points) to 37 s (19 bands, 1,794 irreducible k-points) on 4 vCPUs (AMD EPYC), summing to 74 s.", "Together these used 6.6 vCPU-hours."]}}